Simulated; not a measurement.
{"formula": "TmNiSb", "space_group": "F-43m", "property": "Seebeck coefficient against doping and temperature", "of": {"carriers": "electrons"}, "method": {"name": "Boltzmann equation at a constant relaxation time, on HSE06's bands without spin–orbit coupling, as our own script fitted them to its levels and r²SCAN's", "program": "Our DFT code and BoltzTraP2 26.3.1", "known_error": "In our tests on 16 doped crystals with gaps under 1 eV in r²SCAN, it missed 66 measured coefficients by 20 μV/K in the median, and nine in ten by under 70. Those tests were with spin–orbit coupling."}, "notes": ["BoltzTraP2 interpolated the bands from 196 k-points that symmetry leaves distinct, and misses further points near the edges by about 2 meV.", "In an intermetallic compound of a transition metal, HSE06 can make the gap far too wide.", "The undoped values hang on the gap, and the coefficient above all on the assumption that electrons and holes have the same relaxation time. At 300 K they hold only for a perfect crystal, since a real one's defects can outnumber so few carriers.", "Each mass is that of one parabolic band with as many electrons and the same conductivity or Seebeck coefficient. Those are of the electrons alone, and count the undoped crystal's own among them.", "While one sign of carrier conducts, the coefficient depends on how the relaxation time changes with energy, and not on its length. The second set of values has scattering in proportion to the density of states, which in doped crystals missed measurements by more, nearly always falling short, and sometimes had the wrong sign.", "The highest power factor is sought among the dopings of 10¹⁷ to 10²¹ per cm³ that give the coefficient the carriers' own sign, and leave the Fermi level within 0.5 eV of the gap.", "Doping only moves the Fermi level in the static crystal's bands, which is crude at 10²¹ per cm³. Phonon drag and polarons are left out, and whether the crystal can be so doped or so heated isn't calculated.", "The remaining notes are on the crystal's structure and ground state.", "Tm is calculated as trivalent, with its 4f electrons held in the core, so their moment and levels are left out. Its PAW file is pslibrary's, regenerated with an added f projector that was set by agreement with VASP.", "Tm's empty 4f level may really lie below the conduction band, and narrow the gap.", "The ground state's values with spin–orbit coupling are our DFT code's without it, plus the changes that VASP finds in r²SCAN, since our DFT code can't add it with our PAW files that hold 4f electrons in the core."], "caution": "Some of these results are doubtful; see the notes after them.", "structure": {"cell": {"a": 6.247}, "sites": [["Tm", "4a", 0, 0, 0], ["Ni", "4c", 0.25, 0.25, 0.25], ["Sb", "4b", 0.5, 0.5, 0.5]], "relaxed_in": "r²SCAN", "starting_structure": "a measured one from the Crystallography Open Database"}, "values": {"net_doping_per_cm3": [1e+18, 1e+19, 1e+20, 1e+21], "seebeck_coefficient_microvolt_per_K": {"300 K": [-578, -381, -189, -48], "600 K": [-22, -397, -262, -90], "900 K": [42, -83, -287, -124]}, "seebeck_coefficient_with_scattering_by_density_of_states_microvolt_per_K": {"300 K": [-545, -351, -164, -35], "600 K": [268, -233, -233, -70], "900 K": [208, 149, -216, -99]}, "conductivity_over_relaxation_time_1e18_per_ohm_m_s": {"300 K": [0.057, 0.57, 5.7, 58], "600 K": [0.28, 0.63, 5.7, 57], "900 K": [1.8, 1.8, 5.9, 57]}, "undoped_seebeck_coefficient_microvolt_per_K": {"300 K": 226, "600 K": 98, "900 K": 55}, "undoped_seebeck_coefficient_with_scattering_by_density_of_states_microvolt_per_K": {"300 K": 608, "600 K": 313, "900 K": 212}, "undoped_conductivity_over_relaxation_time_1e18_per_ohm_m_s": {"300 K": 0.0023, "600 K": 0.29, "900 K": 1.8}, "undoped_carriers_of_each_sign_per_cm3": {"300 K": 1.3e+16, "600 K": 1.8e+18, "900 K": 1.2e+19}, "fermi_level_above_the_conduction_band_bottom_eV": {"300 K": [-0.11, -0.05, 0.02, 0.2], "600 K": [-0.23, -0.15, -0.03, 0.19], "900 K": [-0.26, -0.23, -0.09, 0.17]}, "conductivity_mass_in_electron_masses": {"300 K": [0.49, 0.49, 0.49, 0.49], "600 K": [0.49, 0.49, 0.49, 0.49], "900 K": [0.49, 0.49, 0.49, 0.5]}, "seebeck_mass_in_electron_masses": {"300 K": [1.9, 1.9, 1.9, 1.6], "600 K": [1.8, 1.8, 1.7, 1.6], "900 K": [1.7, 1.7, 1.7, 1.6]}, "highest_power_factor_over_relaxation_time_1e10_W_per_m_K2_s": {"300 K": 21, "600 K": 53, "900 K": 88}, "doping_at_that_power_factor_per_cm3": {"300 K": 2e+20, "600 K": 4e+20, "900 K": 7e+20}, "seebeck_coefficient_at_that_power_factor_microvolt_per_K": {"300 K": -148, "600 K": -149, "900 K": -148}, "gap_of_these_bands_eV": 0.41}, "ground_state": {"method": "r²SCAN", "program": "our DFT code", "energy_above_hull_meV_per_atom": 0, "magnetic_order_without_4f_moments": "none"}, "notes_on_the_results": {"notes": ["The bands are r²SCAN's, corrected by a fit to HSE06's own levels at 58 k-points. Near the edges the fit misses a point that is left out of it by about 1 meV, on average.", "The bands have a gap of 0.41 eV, against a gap of 0.36 eV in r²SCAN. The 4f electrons of Tm are held in the core. That leaves out their moments, which would scatter the carriers, and their levels, which may lie in the gap and trap them.", "Within 0.3 eV of their bottom, the conduction bands have minima at X (3 valleys). Valleys with a barrier of under 15 meV between them count as one.", "These bands leave out spin–orbit coupling, which our DFT code can't give with the PAW files that we made to hold 4f in the core. It would change the coefficient wherever it splits or moves a band's edge. In VASP's r²SCAN, the bands have a gap of 0.36 eV with it, and a gap of 0.37 eV without.", "The undoped crystal's own electrons and holes change the coefficient by 10 μV/K or more up to 10¹⁹ per cm³ at 600 K and up to 10²⁰ at 900 K, and the second set's often at heavier doping and lower temperature too. Those values, of which some even have their sign reversed, hang on the gap, and on giving electrons and holes the same relaxation time.", "The remaining notes are on the crystal's structure and ground state.", "Without spin–orbit coupling, a narrow gap in r²SCAN of a compound of Sb, Te, Hg or Tl can be too wide as well as too narrow."]}, "run_times": {"this_property": ["Our DFT code, r²SCAN single point with band energies, 6 runs (3 atoms, 7×7×7 k-mesh): from 4 s (bands at 10 k-points) to 7 s (bands at 97 k-points) on 4 vCPUs (AMD EPYC), summing to 33 s.", "Gaussian-process model of a hybrid's correction to the bands, 3 runs: 1 to 2 s each on 4 vCPUs (AMD EPYC), summing to 5 s.", "Our DFT code, HSE06 single point with band energies, 2 runs (3 atoms, 5×5×5 k-mesh, light settings): 56 s (bands at 20 k-points) and 99 s (bands at 28 k-points) on 16 vCPUs (AMD EPYC).", "BoltzTraP2, band interpolation and Boltzmann transport (3 atoms, 4 bands, 196 irreducible k-points): 15 s on 4 vCPUs (AMD EPYC).", "BoltzTraP2, band interpolation and search for valleys (3 atoms, 4 bands, 196 irreducible k-points): 17 s on 4 vCPUs (AMD EPYC).", "Together these used 46 vCPU-minutes."]}}